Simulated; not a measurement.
{"formula": "Pd2Au3Sn2", "space_group": "C2/m", "property": "Bader charges", "method": {"name": "r²SCAN, with Bader's analysis of the density", "program": "our DFT code", "known_error": "In our tests on over 100 crystals, our DFT code's and VASP's mean charges of an element differed by 0.01 e in the median, and by about 0.3 e at most, in perchlorates, where our DFT code's match a calculation with all the electrons."}, "notes": ["A Bader charge is not an oxidation state: in a salt it's usually smaller, and in an alloy it also counts how the atoms share the space.", "Our own script averages the atoms' charges, and gives any maximum of the density on a bond between two like atoms of a non-metal or metalloid to those atoms.", "Electrons between the atoms, as in an electride, count as an atom's unless the density has a maximum there.", "The values leave out spin–orbit coupling."], "structure": {"cell": {"a": 9.255, "b": 3.587, "c": 7.725, "beta": 92.83}, "sites": [["Pd", "4i", 0.1446, 0, 0.5808], ["Au", "2a", 0, 0, 0], ["Au", "4i", 0.2902, 0, 0.1396], ["Sn", "4i", 0.427, 0, 0.6877]], "relaxed_in": "r²SCAN", "starting_structure": "a calculated one from the Alexandria database"}, "values": {"mean_charges_e": {"Pd": -0.36, "Au": -0.26, "Sn": 0.75}, "mean_basin_volumes_Å3": {"Pd": 17.4, "Au": 19.5, "Sn": 17.4}}, "ground_state": {"method": "r²SCAN", "program": "our DFT code", "energy_above_hull_meV_per_atom": 64, "magnetic_order": "none"}, "run_times": {"this_property": ["Our DFT code, r²SCAN single point with Bader charges (7 atoms, 800 k-points): 13 s on 16 vCPUs (AMD EPYC)."]}}